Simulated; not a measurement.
{"formula": "La2NF", "space_group": "R-3m", "property": "electric field gradients and quadrupole couplings", "method": {"name": "r²SCAN", "program": "dft", "known_error": "In our tests on 74 crystals, 83 quadrupole couplings of various elements lay typically 10% from the measured ones, and within 25% four times in five, though small ones can be far off."}, "notes": ["The gradients are for atoms at rest. Vzz is the tensor's principal value of largest size. A coupling is the size of eQVzz/h, for the isotope's tabulated quadrupole moment Q (Stone, IAEA, INDC(NDS)-0833, 2021)."], "caution": "Some of these results are doubtful; see the notes after them.", "structure": {"cell": {"a": 3.684, "c": 18.701}, "sites": [["La", "6c", 0, 0, 0.2597], ["N", "3a", 0, 0, 0], ["F", "3b", 0, 0, 0.5]], "relaxed_in": "r²SCAN", "starting_structure": "a calculated one, made by putting other elements into a structure from the Materials Project or the Crystallography Open Database and relaxing it with the learned potential PET-OMat"}, "values": {"sites": {"La": {"Vzz_1e21_V_per_m2": 2.28, "asymmetry": 0.0, "isotope": "139La", "quadrupole_coupling_size_MHz": 11.4, "highest_NQR_line_MHz": 2.43}, "N": {"Vzz_1e21_V_per_m2": 0.37, "asymmetry": 0.0, "Vzz_axis": "along c", "isotope": "14N", "quadrupole_coupling_size_MHz": 0.182, "highest_NQR_line_MHz": 0.137}, "F": {"Vzz_1e21_V_per_m2": -0.03}}}, "ground_state": {"method": "r²SCAN", "program": "dft", "energy_above_hull_meV_per_atom": 60, "magnetic_order": "none"}, "notes_on_the_results": {"notes": ["By Löwdin's projections, N's p orbital along the axis of Vzz holds 1.35 electrons, and the two across it 1.34 each on average. These counts move charge from anions to cations, so they compare only between sites with like neighbours, and to about 0.03 electron. In our tests an imbalance of under 0.2 electron followed the gradient poorly.", "At La and F, a coarser mesh of k-points may change the gradient by up to a quarter, or by 0.04 × 10²¹ V/m² where it is small.", "At F the asymmetry comes out as 0.00. Only Vzz is given as a value, and it shows only that the gradient is near zero, since in a metal so small a one may be mostly the k-mesh's noise."]}, "run_times": {"this_property": ["r²SCAN single point with electric field gradients (4 atoms, 13,500 k-points): 15 s on 16 vCPUs (AMD EPYC).", "r²SCAN single point with electric field gradients (4 atoms, 5,324 k-points): 19 s on 4 vCPUs (AMD EPYC).", "r²SCAN single point (4 atoms, 2,916 k-points): 16 s on 4 vCPUs (AMD EPYC).", "Together these used 6.3 vCPU-minutes."]}}